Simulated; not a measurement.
{"formula": "Cu4VCl6F", "space_group": "Cm", "property": "relaxed structure and formation energy", "method": {"name": "r²SCAN+U (U = 1 eV on V)", "program": "dft", "known_error": "On oxides and halides with a U in our tests, it missed measured formation enthalpies by 0.03 eV per atom and volumes by 1% on average. Its competing phases and elements may have used any of our builds. Put on one zero, their energies agreed within 0.13 meV per atom in nine of ten, but about one magnetic run in fifty ended in another state."}, "notes": ["A learned potential took the relaxation's first steps, and DFT finished it. No distortion of lower symmetry was looked for, except any that an order of spins or orbitals brings, so the crystal may be unstable against one.", "The hull is built from a list of measured and predicted phases of these elements, in the same method. Most of those were relaxed by a learned potential and then loosely by DFT, which in a few left the potential's cell as it was.", "The energies of the metals with a U, and of O₂, F₂ and Cl₂, each have a shift that is fitted to measured formation enthalpies.", "In our tests on fluorides of Cr and Co, the method favoured the metal's higher valence by about 0.2 eV per metal atom, which bears on the energy above the hull.", "The states at the Fermi level are averaged over about 0.1 eV.", "A label such as Cu1 counts that element's sites, in the structure's order.", "The formation energy is relative to fcc Cu, V's fitted energy, Cl₂'s fitted energy and F₂'s fitted energy.", "Our list of phases has no other structure of this formula, so none was compared.", "r²SCAN binds monovalent Cu in halides too weakly against divalent Cu and the metal, by 0.3 to 0.5 eV for each Cu atom in our tests against measurement. So it makes the real CuCl, CuBr and CuI unstable, and halides with less Cu too stable.", "r²SCAN+U can choose the wrong magnetic order, or give one to a crystal that really has none.", "With a U, an order of the d orbitals can distort a crystal far more than it really does."], "caution": "Some of these results are doubtful; see the notes after them.", "values": {"formation_energy_eV_per_atom": -0.956, "energy_above_hull_meV_per_atom": 130, "band_gap_eV": 0.0, "states_at_fermi_level_per_eV_per_atom": 0.53, "unenhanced_sommerfeld_coefficient_mJ_per_K2_per_mol_of_atoms": 1.25, "density_g_per_cm3": 3.51, "volume_Å3_per_atom": 21.14, "magnetic_order": "antiferromagnetic", "kind_of_order_is_decided_in_this_method": true, "net_moment_μB_per_formula_unit": 0.0, "dimensions_of_bonding": 3, "is_polar": true, "nearest_neighbours_Å": {"Cu–F": 2.06, "Cu–Cl": 2.25, "V–Cl": 2.43}, "neighbours": {"Cu1, Cu2, Cu3, Cu4, Cu5 and Cu6": "1 F at 2.06 to 2.14 Å and 3 Cl at 2.25 to 2.31 Å [CuFCl₃ tetrahedron, angles 98 to 126°]", "V1 and V2": "6 Cl at 2.43 to 2.47 Å [VCl₆ octahedron, angles 85 to 97°]", "Cl1, Cl2, Cl3, Cl4, Cl5, Cl6, Cl7 and Cl8": "2 Cu at 2.25 to 2.31 Å and 1 V at 2.43 to 2.47 Å", "F1 and F2": "4 Cu at 2.06 to 2.14 Å"}, "shortest_distances_of_other_pairs_Å": {"Cu–Cu": 3.3, "Cu–V": 3.89}, "lowest_mixture_of_other_formulas": [{"formula": "Cu3Cl4", "space_group": "I-42m", "share_of_atoms": 0.681, "formation_energy_eV_per_atom": -0.68, "structure_is_from": "OQMD"}, {"formula": "VCl2", "space_group": "P-3m1", "share_of_atoms": 0.167, "formation_energy_eV_per_atom": -1.615, "structure_is_from": "the Materials Project"}, {"formula": "VF3", "space_group": "R-3c", "share_of_atoms": 0.111, "formation_energy_eV_per_atom": -3.192}, {"formula": "Cu", "share_of_atoms": 0.042}], "energy_above_that_mixture_meV_per_atom": 130}, "structure": {"cell": {"a": 11.949, "b": 7.324, "c": 12.101, "beta": 106.68}, "sites": [["Cu", "2a", 0, 0, 0], ["Cu", "2a", 0.2447, 0, 0.2134], ["Cu", "2a", 0.4969, 0, 0.4992], ["Cu", "2a", 0.7429, 0, 0.7145], ["Cu", "4b", 0.0132, 0.2535, 0.752], ["Cu", "4b", 0.016, 0.2479, 0.2514], ["V", "2a", 0.1926, 0, 0.5563], ["V", "2a", 0.6954, 0, 0.0561], ["Cl", "2a", 0.1097, 0, 0.719], ["Cl", "2a", 0.2984, 0, 0.412], ["Cl", "2a", 0.6125, 0, 0.2188], ["Cl", "2a", 0.8011, 0, 0.9122], ["Cl", "4b", 0.0517, 0.2259, 0.4477], ["Cl", "4b", 0.0544, 0.2739, 0.9479], ["Cl", "4b", 0.3217, 0.2519, 0.6506], ["Cl", "4b", 0.3238, 0.2482, 0.1511], ["F", "2a", 0.065, 0, 0.1834], ["F", "2a", 0.5639, 0, 0.6837]], "relaxed_in": "r²SCAN+U (U = 1 eV on V)", "before_relaxation": {"source": "a calculated one, made by putting other elements into a structure from the Materials Project or the Crystallography Open Database and relaxing it with the learned potential PET-OMat", "space_group": "F-43m", "cell": {"a": 10.158}, "sites": [["Cu", "16e", 0.3728, 0.3728, 0.3728], ["V", "4a", 0, 0, 0], ["Cl", "24f", 0.2382, 0, 0], ["F", "4c", 0.25, 0.25, 0.25]]}}, "notes_on_the_results": {"notes": ["The crystal's relaxation began in space group F-43m with 12 atoms in the primitive cell, and didn't keep that symmetry.", "Through its 3 Cl and 1 F, each Cu shares corners with 6 Cu (Cu–F/Cl–Cu 103 to 116°) and 3 V. Through its 6 Cl, each V shares corners with 12 Cu.", "Against the structure on which the magnetic orders were first compared, the lowest one's relaxation strains the crystal by up to 5.1% and shifts atoms by up to 0.60 Å.", "Occupations of the d shells' natural orbitals, out of 1 for each spin, with U = 1 eV on V: V1, majority 0.97 × 2, 0.77, 0.21, 0.19 and minority 0.16, 0.15, 0.05 × 2, 0.04; V2, majority 0.98, 0.97, 0.75, 0.21, 0.20 and minority 0.16, 0.15, 0.05 × 2, 0.04.", "The electrons with a U may settle in several states, and this is the lowest that a search found in this cell. The orbitals with a U have less symmetry than the starting structure, and the atoms were free to follow.", "Any gap is under 0.05 eV. Its Fermi level lies about 0.1 eV below a gap of about 1.9 eV, with 4 holes between them for every 48 atoms.", "The crystal comes out as a metal with its U, which suits insulators: a U favours moments, and an order of charges or orbitals that would open a gap can be missed."]}, "run_times": {"relaxation_and_ground_state": ["r²SCAN+U single point (12 atoms, 4×4×4 k-mesh, spin-polarised): 34 s on 4 vCPUs (Intel Xeon).", "r²SCAN+U search for the lowest filling of the orbitals, 5 runs (spin-polarised, light settings): from 28 s (12 atoms, 16 k-points) to 6.8 min (48 atoms, 4 k-points) on 4 vCPUs, summing to 12 min.", "r²SCAN+U single point, 19 runs: from 15 s to 62 s (both of those: 12 atoms, 50 k-points, spin-polarised) on 4 vCPUs, summing to 8.4 min.", "r²SCAN+U single point, 11 runs (spin-polarised): from 9 s (24 atoms, 32 k-points, light settings) to 3.2 min (24 atoms, 256 k-points) on 16 vCPUs, summing to 7.8 min.", "r²SCAN+U relaxation, 10 runs (spin-polarised): from 14 s (12 atoms, 7×7×7 k-mesh, 2 steps) to 17 min (48 atoms, 128 k-points, 11 steps) on 16 vCPUs, summing to 34 min.", "r²SCAN+U single point with band energies (48 atoms, 128 k-points, bands at 101 k-points, spin-polarised): 11 min on 16 vCPUs (Intel Xeon).", "Together these used 16 vCPU-hours."]}}